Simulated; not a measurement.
{"formula": "Ba2LaF7", "space_group": "Cm", "property": "spin–orbit splittings at the band edges", "method": {"name": "r²SCAN with spin–orbit coupling", "program": "dft", "known_error": "In our tests on 11 semiconductors with no atom heavier than tellurium, r²SCAN's split-off energies were typically 5% under the measured ones (in Carrier and Wei, arXiv:cond-mat/0403409), while its gaps are usually too narrow, and its spin splittings have had only one test against measurement (Sakano et al., arXiv:1205.3005)."}, "notes": ["The bands, and so the gap, were made self-consistent with spin–orbit coupling, with no atom moved.", "Coordinates of k are in the reciprocal axes of the conventional cell.", "The remaining notes are on the crystal's structure and ground state.", "The gap of a halide in r²SCAN is typically 25 to 35% too narrow, by our tests."], "structure": {"cell": {"a": 7.52, "b": 4.152, "c": 10.691, "beta": 90.97}, "sites": [["Ba", "2a", 0, 0, 0], ["Ba", "2a", 0.34, 0, 0.3476], ["La", "2a", 0.6452, 0, 0.6557], ["F", "2a", 0.0044, 0, 0.5274], ["F", "2a", 0.0087, 0, 0.2456], ["F", "2a", 0.3233, 0, 0.6397], ["F", "2a", 0.33, 0, 0.0853], ["F", "2a", 0.6679, 0, 0.8893], ["F", "2a", 0.6709, 0, 0.4306], ["F", "2a", 0.9963, 0, 0.7588]], "relaxed_in": "r²SCAN", "starting_structure": "a calculated one from the Alexandria database"}, "values": {"r²SCAN_gap_without_the_coupling_eV": 6.08, "r²SCAN_gap_with_the_coupling_eV": 5.99, "valence_top_at": "near k = (0.06, 0.22, 0)", "conduction_bottom_at": "near k = (0, 0.5, 0.5)", "valence_spin_splitting_meV": 2, "conduction_spin_splitting_meV": 14}, "ground_state": {"method": "r²SCAN", "program": "dft", "energy_above_hull_meV_per_atom": 58, "magnetic_order": "none"}, "notes_on_the_results": {"notes": ["Without the coupling, the conduction edge at the zone-boundary point k = (0.5, 0.5, −0.5) has three levels within 54 meV. With it, the second pair of levels there lies 48 meV higher than the first, and the third 93 meV higher. The closest fit to one threefold level has a split-off energy of 58 meV, with the reverse of the coupling's sign in p orbitals. That doesn't count as a value, since they may be unrelated f levels of La.", "Without the coupling, the valence edge isn't a threefold level that lies clear of the other bands, so it gets no split-off energy.", "Spins at the valence edge: the band's two branches lie 2.0 meV apart. The edge is a valley away from the k-points at which time reversal makes them meet, so it has no linear coefficient.", "Spins at the conduction edge: the band's two branches lie 14 meV apart, with their spins roughly along [1 0 0]. The edge is a valley away from the k-points at which time reversal makes them meet, so it has no linear coefficient. Of such points the band comes nearest to the edge at the zone-boundary point k = (0.5, 0.5, −0.5), 13 meV higher, near which its branches part by 2αk, with α of 0.05 eV Å roughly along [3 1 0], under 0.05 roughly along [0 1 0], and next to nothing at right angles to both.", "The remaining notes are on the crystal's structure and ground state.", "The crystal's relaxation began in space group P1 with 10 atoms in the primitive cell, and ended within 0.03 Å of the higher symmetry of space group Cm.", "Another structure of this formula, one built by analogy with a form of Ba₂YF₇, in space group P2_1/c, lies 33 meV per atom below the crystal."]}, "run_times": {"this_property": ["r²SCAN+SOC single point with band energies (10 atoms, 60 k-points, with a search for the band edges over many further k-points): 33 s on 16 vCPUs (AMD EPYC)."]}}